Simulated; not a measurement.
{"formula": "AgHgPS3", "space_group": "Cc", "property": "spin–orbit splittings at the band edges", "method": {"name": "r²SCAN with spin–orbit coupling", "program": "dft", "known_error": "In our tests on 11 semiconductors with no atom heavier than tellurium, r²SCAN's split-off energies were typically 5% under the measured ones (in Carrier and Wei, arXiv:cond-mat/0403409), while its gaps are usually too narrow, and its spin splittings have had only one test against measurement (Sakano et al., arXiv:1205.3005)."}, "notes": ["The bands, and so the gap, were made self-consistent with spin–orbit coupling, with no atom moved.", "Coordinates of k are in the reciprocal axes of the conventional cell.", "The remaining notes are on the crystal's structure and ground state.", "r²SCAN puts Cu's and Ag's filled d levels too high, so such a compound's gap is typically 0.6 to 1.1 eV too narrow, and can close."], "structure": {"cell": {"a": 6.51, "b": 11.198, "c": 7.846, "beta": 111.96}, "sites": [["Ag", "4a", 0, 0.0302, 0], ["Hg", "4a", 0.0207, 0.3158, 0.5349], ["P", "4a", 0.0334, 0.3585, 0.0636], ["S", "4a", 0.3838, 0.3779, 0.187], ["S", "4a", 0.4285, 0.0068, 0.1793], ["S", "4a", 0.4679, 0.2772, 0.7287]], "relaxed_in": "r²SCAN", "starting_structure": "a calculated one from the Alexandria database"}, "values": {"r²SCAN_gap_without_the_coupling_eV": 1.43, "r²SCAN_gap_with_the_coupling_eV": 1.43, "valence_top_at": "near k = (0.17, 1, 0.29)", "conduction_bottom_at": "Γ", "valence_spin_splitting_meV": 12, "conduction_spin_splitting_meV": 0, "conduction_spin_splitting_coefficient_α_eV_Å": 0.09}, "ground_state": {"method": "r²SCAN", "program": "dft", "energy_above_hull_meV_per_atom": 52, "magnetic_order": "none"}, "notes_on_the_results": {"notes": ["Without the coupling, neither edge is a threefold level that lies clear of the other bands, so no split-off energy is given.", "Spins at the valence edge: the band's two branches lie 12 meV apart. The edge lies 0.198 Å⁻¹ from the zone-boundary point k = (0, 1, 0.5), where time reversal makes them meet, and 169 meV higher than the band there. That is more than the splitting, so the edge has been moved by something else, and no linear coefficient describes it.", "Spins at the conduction edge: the band's two branches lie within 1 meV of each other. Near Γ they part by 2αk, with a linear coefficient α of 0.09 eV Å along [0 1 0], under 0.05 along [3 0 2], and next to nothing at right angles to both. The spins circle round the point at right angles to k, in Rashba's pattern. Their component along any one axis makes up at most 78% of their squared length, with each direction of k weighted by its splitting squared. Rashba's pattern makes up 89% of the spins' squared length, with the same weights."]}, "run_times": {"this_property": ["r²SCAN+SOC single point with band energies (12 atoms, 36 k-points, with a search for the band edges over many further k-points): 28 s on 16 vCPUs (AMD EPYC)."]}}